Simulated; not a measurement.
{"formula": "HfO2", "space_group": "Pbca", "property": "band gap under pressure", "method": {"name": "r²SCAN, from cells of slightly less and more volume with the shape and atoms relaxed, at 0 K", "program": "dft", "known_error": "In our tests of r²SCAN on nine mostly stiff crystals without moments, the gap's dE/d ln V was on average 1.0 eV from the measured one and its dE/dP 7 meV per GPa, though a soft crystal's error per GPa can be many times that."}, "notes": ["The slopes leave out spin–orbit coupling, which can change them.", "The remaining notes are on the crystal's structure and ground state.", "The measured crystal that matches it was made under high pressure, and may be only metastable at normal pressure.", "A real form can lie above another if it is made at high pressure or temperature. DFT can also misrank two forms, as r²SCAN puts rutile above anatase, and hcp Co above bcc.", "The gap in r²SCAN is typically 20 to 30% too narrow, by our tests."], "structure": {"cell": {"a": 5.063, "b": 10.012, "c": 5.23}, "sites": [["Hf", "8c", 0.2453, 0.1155, 0.0351], ["O", "8c", 0.0023, 0.0229, 0.7385], ["O", "8c", 0.1275, 0.7102, 0.3742]], "relaxed_in": "r²SCAN", "starting_structure": "a measured one from the Crystallography Open Database"}, "values": {"gap_slope_with_pressure_meV_per_GPa": 18.9, "gap_slope_with_log_volume_eV": -4.53, "least_direct_gap_slope_with_log_volume_eV": -3.07, "hydrostatic_bulk_modulus_GPa": 240}, "measured": ["The measured bulk modulus is 220 GPa, at room temperature, by x-ray diffraction under pressure (Ohtaka et al., Journal of the American Ceramic Society, 2001).", "A bulk modulus that is fitted to volumes under pressure depends on how fast the fit lets it rise with pressure, and can be off by several per cent. At room temperature it also tends to lie below its value at 0 K."], "ground_state": {"method": "r²SCAN", "program": "dft", "energy_above_hull_meV_per_atom": 15, "band_gap_eV": 4.83, "band_gap_with_spin_orbit_eV": 4.82, "magnetic_order": "none"}, "notes_on_the_results": {"notes": ["With 2% less and more volume (steps of 0.02 in ln V), and the shape and atoms relaxed, the pressure changes by +4.96 and −4.63 GPa, which is a bulk modulus of 240 GPa. Each 1% of volume changes a by 0.37%, b by 0.35% and c by 0.27%.", "The r²SCAN gap changes by +94 meV when squeezed and by −87 meV when stretched, so dE/d ln V is −4.53 eV and dE/dP is 18.9 meV per GPa.", "The least direct gap changes by +63 meV when squeezed and by −60 meV when stretched, so its dE/d ln V is −3.07 eV and its dE/dP is 12.8 meV per GPa.", "The remaining notes are on the crystal's structure and ground state.", "The crystal lies 15 meV per atom above another structure of this formula, a measured one (COD 1528988) in space group P2_1/c."]}, "run_times": {"this_property": ["r²SCAN relaxation in a fixed cell, 6 runs (24 atoms, 144 k-points): from 15 s (1 step) to 29 s (4 steps) on 16 vCPUs (AMD EPYC), summing to 2.2 min.", "r²SCAN single point with band energies, 2 runs (24 atoms, 48 k-points, bands at 25 k-points): 15 s each on 4 vCPUs (AMD EPYC).", "r²SCAN single point with band energies (24 atoms, 48 k-points, bands at 25 k-points): 7 s on 16 vCPUs (AMD EPYC).", "Together these used 39 vCPU-minutes."]}}